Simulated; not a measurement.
{"formula": "Ba2Pd4In3Sb", "space_group": "P-4m2", "property": "optical response and colour of a metal", "method": {"name": "r²SCAN", "program": "dft", "known_error": "In our tests on 21 metals, its reflectance near 633 nm missed the measured one by 4 percentage points in the median, but by 19 to 28 in copper, TiN and AuAl₂, and in an earlier test by 38 in VN."}, "notes": ["The spectrum is that of independent particles, without local fields or spin–orbit coupling. The free electrons' damping isn't calculated, but taken as 0.1 eV. The transitions between bands are smeared by 0.1 eV, and their lifetimes, which would smooth peaks and dips, are left out.", "A reflectance is a flat surface's at normal incidence, and the colour is that of its mirror reflection in daylight. They and ε are means over polarisations. The film is free-standing and has that mean ε, and the sunlight is AM1.5G. The sphere is far smaller than the wavelength, and a value for a range is a mean over photon energy.", "The lowest plasmon is taken as the first energy at which ε₁ rises through zero with an ε₂ under 2, or under 5 if that zero is sharp. The strongest peak of energy loss can lie far higher. Over 8 eV ε₁ often grazes zero, so the plasmon can be many eV wide, and another zero could have counted. Its energy hasn't been tested against measurement."], "values": {"unscreened_plasma_energy_of_free_electrons_eV": 3.79, "least_unscreened_plasma_energy_over_polarisations_eV": 2.24, "polarisation_of_plasmon_and_onset": "across c", "lowest_plasmon_eV": 10.27, "interband_onset_eV": null, "reflectance_percent": {"450 nm": 41, "550 nm": 64, "633 nm": 71, "650 nm": 71}, "permittivity_at_633_nm": {"ε1": -13, "ε2": 12}, "interband_ε2": {"0.5 eV": 67, "0.75 eV": 37, "1 eV": 34, "1.25 eV": 32, "1.5 eV": 28, "2 eV": 10, "3 eV": 6.0, "5 eV": 4.9}, "plasmonic_quality_−ε1/ε2_at_633_nm": 1.1, "colour_CIELAB": {"L*": 84, "a*": -1, "b*": 20, "C*": 20}, "sunlight_absorbed_by_an_opaque_piece_percent": 36, "daylight_through_a_10_nm_film_percent": 43, "width_of_hyperbolic_range_eV": 0.0, "absorption_of_a_small_sphere_in_water_um2_per_um3": {"400 to 700 nm": 32, "700 to 1350 nm": 4.5}, "mean_interband_ε2_from_800_to_2500_nm": 36}, "structure": {"cell": {"a": 4.838, "c": 10.556}, "sites": [["Ba", "2g", 0, 0.5, 0.2422], ["Pd", "1a", 0, 0, 0], ["Pd", "1b", 0.5, 0.5, 0], ["Pd", "2g", 0, 0.5, 0.6226], ["In", "1c", 0.5, 0.5, 0.5], ["In", "2g", 0, 0.5, 0.8829], ["Sb", "1d", 0, 0, 0.5]], "relaxed_in": "r²SCAN", "starting_structure": "a calculated one from the Alexandria database"}, "ground_state": {"method": "r²SCAN", "program": "dft", "energy_above_hull_meV_per_atom": 79, "magnetic_order": "none"}, "notes_on_the_results": {"notes": ["The free electrons' plasma energy is 3.79 eV (4.4 across c and 2.2 along c). The plasmon is given for light polarised across c, where the crystal conducts best. That polarisation's ε₁ first rises through zero at 4.08 eV, but with an ε₂ of 4.9 that is too damped to count as a plasmon. With such a loss a zero counts only if its width is under a fifth of its energy, and this one's width is 2.39 eV. The lowest zero that is sharp, or has little loss, is the plasmon at 10.27 eV.", "Up to 8 eV, the mean ε₂ of the transitions between bands has a local peak of 7.2 at 4.5 eV. For light polarised across c, the ε₂ of the transitions between bands is already over 1 at 0.3 eV, the lowest energy that is looked at, so no onset is given. A clear window, in which it stays under 1 just above the plasmon, is looked for only where the plasmon lies under 5 eV.", "At 633 nm, depending on the polarisation, it reflects 74% across c and 66% along c, a contrast of 7 points by the unrounded values.", "Between 0.5 and 5 eV, a small sphere of it in water absorbs with its most prominent peak at 2.69 eV, where its cross-section for each volume is 57 μm² per μm³ and ε is −3.2 + 4.9i for the polarisation that absorbs most. By 5 eV that cross-section has risen further, to 80. The sphere's plasmon needs ε₁ near −3.5 and a small ε₂.", "From 2.85 eV to 4.07 eV, ε₁ is negative for one polarisation and positive for another, and that is the widest of several such stretches. But to count as hyperbolic it has to be larger in size than ε₂ in both, and no such range is 0.05 eV wide. Within that stretch it comes nearest at 3.24 eV, where ε is −1.8 + 5.9i across c and 2.1 + 6.5i along c."]}, "run_times": {"this_property": ["r²SCAN single point with independent-particle optics (10 atoms, 256 k-points, 128-point k-mesh for the optics, 175 bands, k·p interpolation between the k-points): 2.7 min on 4 vCPUs (AMD EPYC)."]}}